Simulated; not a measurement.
{"formula": "Zr4AuGa", "space_group": "P4/mcc", "property": "optical response and colour of a metal", "method": {"name": "r²SCAN", "program": "dft", "known_error": "In our tests on 21 metals, its reflectance near 633 nm missed the measured one by 4 percentage points in the median, but by 19 to 28 in copper, TiN and AuAl₂, and in an earlier test by 38 in VN."}, "notes": ["The spectrum is that of independent particles, without local fields or spin–orbit coupling. The free electrons' damping isn't calculated, but taken as 0.1 eV. The transitions between bands are smeared by 0.1 eV, and their lifetimes, which would smooth peaks and dips, are left out.", "A reflectance is a flat surface's at normal incidence, and the colour is that of its mirror reflection in daylight. They and ε are means over polarisations. The film is free-standing and has that mean ε, and the sunlight is AM1.5G. The sphere is far smaller than the wavelength, and a value for a range is a mean over photon energy.", "The lowest plasmon is taken as the first energy at which ε₁ rises through zero with an ε₂ under 2, or under 5 if that zero is sharp. The strongest peak of energy loss can lie far higher. Over 8 eV ε₁ often grazes zero, so the plasmon can be many eV wide, and another zero could have counted. Its energy hasn't been tested against measurement."], "structure": {"cell": {"a": 6.777, "c": 5.432}, "sites": [["Zr", "8m", 0.1579, 0.3486, 0], ["Au", "2a", 0, 0, 0.25], ["Ga", "2c", 0.5, 0.5, 0.25]], "relaxed_in": "r²SCAN", "starting_structure": "a calculated one from the Alexandria database"}, "values": {"unscreened_plasma_energy_of_free_electrons_eV": 2.98, "least_unscreened_plasma_energy_over_polarisations_eV": 2.4, "polarisation_of_plasmon_and_onset": "along c", "lowest_plasmon_eV": 15.72, "interband_onset_eV": null, "reflectance_percent": {"450 nm": 50, "550 nm": 56, "633 nm": 58, "650 nm": 57}, "permittivity_at_633_nm": {"ε1": -3.5, "ε2": 21}, "interband_ε2": {"0.5 eV": 99, "0.75 eV": 52, "1 eV": 36, "1.25 eV": 25, "1.5 eV": 21, "2 eV": 20, "3 eV": 11, "5 eV": 7.8}, "plasmonic_quality_−ε1/ε2_at_633_nm": 0.17, "colour_CIELAB": {"L*": 80, "a*": 1, "b*": 6, "C*": 6}, "sunlight_absorbed_by_an_opaque_piece_percent": 39, "daylight_through_a_10_nm_film_percent": 26, "width_of_hyperbolic_range_eV": 0.0, "absorption_of_a_small_sphere_in_water_um2_per_um3": {"400 to 700 nm": 19, "700 to 1350 nm": 5.7}, "mean_interband_ε2_from_800_to_2500_nm": 42}, "ground_state": {"method": "r²SCAN", "program": "dft", "energy_above_hull_meV_per_atom": 41, "magnetic_order": "none"}, "notes_on_the_results": {"notes": ["The free electrons' plasma energy is 2.98 eV (2.4 across c and 3.9 along c). The plasmon is given for light polarised along c, where the crystal conducts best. That polarisation's ε₁ first rises through zero at 4.10 eV, but with an ε₂ of 7.0 that is too damped to count as a plasmon. The lowest zero that is sharp, or has little loss, is the plasmon at 15.72 eV.", "For light polarised along c, the ε₂ of the transitions between bands is already over 1 at 0.3 eV, the lowest energy that is looked at, so no onset is given. A clear window, in which it stays under 1 just above the plasmon, is looked for only where the plasmon lies under 5 eV.", "At 633 nm, depending on the polarisation, it reflects 56% across c and 62% along c, a contrast of 6 points.", "The absorption of a small sphere of it in water has no strong, clear peak between 0.5 and 5 eV, but rises to 58 μm² per μm³ by 5 eV. The sphere's plasmon needs ε₁ near −3.5 and a small ε₂.", "From 5.05 eV to 6.08 eV, ε₁ is negative for one polarisation and positive for another, and that is the widest of several such stretches. But to count as hyperbolic it has to be larger in size than ε₂ in both, and no such range is 0.05 eV wide. Within that stretch it comes nearest at 5.33 eV, where ε is 1.4 + 8.0i across c and −1.7 + 9.5i along c."]}, "run_times": {"this_property": ["r²SCAN single point with independent-particle optics (12 atoms, 250 k-points, 193 bands, k·p interpolation between the k-points): 2.5 min on 4 vCPUs (Intel Xeon)."]}}